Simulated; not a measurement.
{"series": "The electrons' wind on dissolved Cr in conductors for wiring", "what_changes": "the conductor, and the jump where it has several", "about": "These values are gathered from the members' own records, and the series may have further members that aren't given here. A pair of members is compared in the methods that have both. The methods disagree on it if two put it in opposite orders, each by more than any stated margin, and it's otherwise too close to tell if one is within that margin. Signs are counted likewise. A percentage is null where the mean size is within the margin. Agreement between methods doesn't show that they're right.", "quantities": [{"quantity": "the wind's coefficient K, in µΩ·cm, for a current along the jump", "methods_and_checks": ["By our own script, with one relaxation time, on Hamiltonians from plane-wave PAW DFT, for a named jump into a vacancy in the bulk. K is the current's work over the whole jump, divided by the jump's length, the charge e and the current density. It's negative where the atom is pushed along the electrons' flow, towards the anode, and K over the metal's resistivity is the wind's part of this jump's effective charge Z*. The field's direct force isn't in it. An element's measured Z* combines all the jumps that carry it through the crystal, and a solute's also has the flow of vacancies around it. This method missed its lab check. Against 14 firmly measured effective charges times resistivities, nearly all in noble or simple metals, the main method had the wrong sign in 1 (sodium, whose cold cell distorted), and erred by a factor of 1.7 on average, with a wrong sign counted as tenfold. Against 14 less certain ones it had the wrong sign in 4, and the factor was 3.3. In transition metals its sign was wrong in 3 of 4. Most measurements include the direct force, and laboratories differ severalfold. We found none for Ru, Mo, Rh, Ir, W or a compound."], "members": [{"member": "Cr's jump of 2.53 Å along [0 0.5 0.5] in Cu", "r²SCAN": -130.0, "PBEsol": -175.0, "RPBE": -146.0}, {"member": "Cr's jump of 2.64 Å along [0.33 0.67 0.5] in Ru", "note": "With its copies this jump leads through the whole crystal. For a current along c, r²SCAN gives 80. For a current across c, r²SCAN gives 76. K's real sign may be the opposite, since this method often had the wrong sign against the few, uncertain measurements in transition metals. In PBEsol the atom's moment changes by over 0.7 μB between two images, so the work there is rough. The functionals differ widely here. A magnetic defect's scattering depends on how near each puts its spin-split levels to the Fermi level, so the first one's value is no surer than the others'.", "r²SCAN": 79.0, "PBEsol": 135.0, "RPBE": 111.0}, {"member": "Cr's jump of 2.69 Å along [0 0.5 0.5] in Rh", "note": "K's real sign may be the opposite, since this method often had the wrong sign against the few, uncertain measurements in transition metals.", "r²SCAN": 11.0, "PBEsol": 30.0, "RPBE": 20.0}, {"member": "Cr's jump of 2.70 Å along [1 1 0] in Ru", "note": "With its copies this jump leads only within layers. K's real sign may be the opposite, since this method often had the wrong sign against the few, uncertain measurements in transition metals. The functionals differ widely here. A magnetic defect's scattering depends on how near each puts its spin-split levels to the Fermi level, so the first one's value is no surer than the others'.", "r²SCAN": 36.0, "PBEsol": 142.0, "RPBE": 82.0}, {"member": "Cr's jump of 2.72 Å along [0 0.5 0.5] in Ir", "note": "K's real sign may be the opposite, since this method often had the wrong sign against the few, uncertain measurements in transition metals.", "r²SCAN": 16.0, "PBEsol": 32.0, "RPBE": 25.0}, {"member": "Cr's jump of 2.73 Å along [0.5 0.5 0.5] in Mo", "note": "K's real sign may be the opposite, since this method often had the wrong sign against the few, uncertain measurements in transition metals. In PBEsol the atom's moment changes by over 0.7 μB between two images, so the work there is rough. The functionals differ widely here. A magnetic defect's scattering depends on how near each puts its spin-split levels to the Fermi level, so the first one's value is no surer than the others'.", "r²SCAN": -116.0, "PBEsol": -60.0, "RPBE": -100.0}, {"member": "Cr's jump of 2.86 Å along [0.5 0.5 0.5] in Ta", "note": "K's real sign may be the opposite, since this method often had the wrong sign against the few, uncertain measurements in transition metals. The functionals differ widely here. A magnetic defect's scattering depends on how near each puts its spin-split levels to the Fermi level, so the first one's value is no surer than the others'.", "r²SCAN": 66.0, "PBEsol": 92.0, "RPBE": 78.0}, {"member": "Cr's jump of 2.74 Å along [0.5 0.5 0.5] in W", "note": "K's real sign may be the opposite, since this method often had the wrong sign against the few, uncertain measurements in transition metals. The functionals differ widely here. A magnetic defect's scattering depends on how near each puts its spin-split levels to the Fermi level, so the first one's value is no surer than the others'.", "r²SCAN": -272.0, "PBEsol": -127.0, "RPBE": -213.0}, {"member": "Cr's jump of 2.83 Å along [0 0.5 0.5] in Al", "note": "The functionals differ widely here. A magnetic defect's scattering depends on how near each puts its spin-split levels to the Fermi level, so the first one's value is no surer than the others'.", "r²SCAN": -302.0, "PBEsol": -455.0, "RPBE": -372.0}, {"member": "Cr's jump of 2.86 Å along [0.5 0.5 0.5] in Nb", "note": "K's real sign may be the opposite, since this method often had the wrong sign against the few, uncertain measurements in transition metals.", "r²SCAN": 56.0, "PBEsol": 67.0, "RPBE": 63.0}, {"member": "Cr's jump of 2.58 Å along [0.5 0.5 0.5] in V"}, {"member": "Cr's jump of 2.77 Å along [0 0.5 0.5] in Pd"}, {"member": "Cr's jump of 2.79 Å along [0 0.5 0.5] in Pt"}, {"member": "Cr's jump of 2.90 Å along [0 0.5 0.5] in Ag", "r²SCAN": -102.0, "PBEsol": -119.0, "RPBE": -113.0}, {"member": "Cr's jump of 2.92 Å along [0 0.5 0.5] in Au", "r²SCAN": -65.0, "PBEsol": -83.0, "RPBE": -77.0}]}]}